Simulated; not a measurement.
{"formula": "Cu2AlBS4", "space_group": "I-4", "property": "spin–orbit splittings at the band edges", "method": {"name": "r²SCAN with spin–orbit coupling", "program": "dft", "known_error": "In our tests on 11 semiconductors with no atom heavier than tellurium, r²SCAN's split-off energies were typically 5% under the measured ones (in Carrier and Wei, arXiv:cond-mat/0403409), while its gaps are usually too narrow, and its spin splittings have had only one test against measurement (Sakano et al., arXiv:1205.3005)."}, "notes": ["The bands, and so the gap, were made self-consistent with spin–orbit coupling, with no atom moved.", "The remaining notes are on the crystal's structure and ground state.", "r²SCAN puts Cu's and Ag's filled d levels too high, so such a compound's gap is typically 0.6 to 1.1 eV too narrow, and can close."], "structure": {"cell": {"a": 5.122, "c": 9.849}, "sites": [["Cu", "2a", 0, 0, 0], ["Cu", "2c", 0, 0.5, 0.25], ["Al", "2b", 0, 0, 0.5], ["B", "2d", 0, 0.5, 0.75], ["S", "8g", 0.2191, 0.2794, 0.6362]], "relaxed_in": "r²SCAN", "starting_structure": "a calculated one, made by putting other elements into a structure from the Materials Project or the Crystallography Open Database and relaxing it with the learned potential PET-OMat"}, "values": {"r²SCAN_gap_without_the_coupling_eV": 2.15, "r²SCAN_gap_with_the_coupling_eV": 2.14, "valence_top_at": "Γ", "conduction_bottom_at": "Γ", "valence_spin_splitting_meV": 2, "valence_spin_splitting_coefficient_α_eV_Å": 0.07, "conduction_spin_splitting_meV": 0, "conduction_spin_splitting_coefficient_α_eV_Å": "under 0.05"}, "ground_state": {"method": "r²SCAN", "program": "dft", "energy_above_hull_meV_per_atom": 12, "magnetic_order": "none"}, "notes_on_the_results": {"notes": ["Without the coupling, the valence edge at Γ has three levels within 172 meV. With it, the second pair of levels there lies 163 meV lower than the first, and the third 191 meV lower. The closest fit to one threefold level has a split-off energy of 45 meV. That doesn't count as a value, since unrelated levels can fit so small an energy by chance.", "Without the coupling, the conduction edge isn't a threefold level that lies clear of the other bands, so it gets no split-off energy.", "Spins at the valence edge: the band's two branches lie 1.7 meV apart. The edge lies 0.013 Å⁻¹ from Γ, where time reversal makes them meet, and under 1 meV higher than the band there. Near Γ they part by 2αk, with a linear coefficient α of 0.07 eV Å across [0 0 1] and next to nothing along it. The spins turn the opposite way to k as k goes round the point, in Dresselhaus's pattern. Their component along any one axis makes up at most 50% of their squared length, with each direction of k weighted by its splitting squared.", "Spins at the conduction edge: the band's two branches lie within 1 meV of each other. Near Γ they have no splitting that is linear in k, or one with a coefficient under 0.05 eV Å."]}, "run_times": {"this_property": ["r²SCAN+SOC single point with band energies (8 atoms, 75 k-points, with a search for the band edges): 49 s on 16 vCPUs (AMD EPYC)."]}}